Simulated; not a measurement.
{"formula": "Lu2Ge2O7", "space_group": "P4_12_12", "property": "Seebeck coefficient against doping and temperature", "of": {"carriers": "electrons"}, "method": {"name": "Boltzmann equation at a constant relaxation time, on r²SCAN's bands with spin–orbit coupling", "program": "The DFT code and BoltzTraP2 26.3.1", "known_error": "In our only tests with gaps over 1 eV in r²SCAN, on three oxides and TiCoSb, whose gaps reach 2.2 eV, it fell short of all 14 measured coefficients, typically by a third. Our checks add no k-points between the lines that a note describes, so a value can occasionally be off by several times what they show, above all where many bands cross near an edge, as in a supercell."}, "notes": ["Each mass is that of one parabolic band with as many electrons and the same conductivity or Seebeck coefficient.", "The values without an axis are for grains of all orientations side by side.", "While one sign of carrier conducts, the coefficient depends on how the relaxation time changes with energy, and not on its length. The second set of values has scattering in proportion to the density of states, which in doped crystals missed measurements by more, nearly always falling short, and sometimes had the wrong sign.", "The highest power factor is sought among the dopings of 10¹⁷ to 10²¹ per cm³ that give the coefficient the carriers' own sign, and leave the Fermi level within 0.5 eV of the gap.", "Doping only moves the Fermi level in the static crystal's bands, which is crude at 10²¹ per cm³. Phonon drag and polarons are left out, and whether the crystal can be so doped or so heated isn't calculated.", "The remaining notes are on the crystal's structure and ground state.", "A real form can lie above another if it is made at high pressure or temperature. DFT can also misrank two forms, as r²SCAN puts rutile above anatase, and hcp Co above bcc.", "The gap in r²SCAN is typically 20 to 30% too narrow, by our tests."], "caution": "Some of these results are doubtful; see the notes after them.", "structure": {"cell": {"a": 6.726, "c": 12.235}, "sites": [["Lu", "8b", 0.1271, 0.3559, 0.1143], ["Ge", "8b", 0.101, 0.1496, 0.6322], ["O", "4a", 0.8045, 0.8045, 0], ["O", "8b", 0.0362, 0.0783, 0.871], ["O", "8b", 0.0646, 0.6624, 0.1793], ["O", "8b", 0.1429, 0.3216, 0.2938]], "relaxed_in": "r²SCAN", "starting_structure": "a calculated one from the Materials Project"}, "values": {"net_doping_per_cm3": [1e+18, 1e+19, 1e+20, 1e+21], "seebeck_coefficient_microvolt_per_K": {"300 K": [-381, -192, -58, null], "600 K": [-472, -277, -109, null], "900 K": [-526, -329, -150, null]}, "seebeck_coefficient_with_scattering_by_density_of_states_microvolt_per_K": {"300 K": [-335, -152, -35, null], "600 K": [-422, -230, -72, null], "900 K": [-474, -278, -104, null]}, "seebeck_coefficient_by_axis_microvolt_per_K": {"a": {"300 K": [-380, -192, -58, null], "600 K": [-471, -276, -109, null], "900 K": [-525, -328, -149, null]}, "c": {"300 K": [-381, -193, -59, null], "600 K": [-472, -278, -110, null], "900 K": [-527, -331, -152, null]}}, "conductivity_over_relaxation_time_1e18_per_ohm_m_s": {"300 K": [0.066, 0.66, 6.2, null], "600 K": [0.064, 0.64, 6.0, null], "900 K": [0.062, 0.61, 5.9, null]}, "conductivity_over_relaxation_time_by_axis_1e18_per_ohm_m_s": {"a": {"300 K": [0.061, 0.61, 5.7, null], "600 K": [0.059, 0.59, 5.5, null], "900 K": [0.057, 0.56, 5.4, null]}, "c": {"300 K": [0.077, 0.76, 7.1, null], "600 K": [0.074, 0.74, 7.0, null], "900 K": [0.071, 0.71, 6.8, null]}}, "fermi_level_above_the_conduction_band_bottom_eV": {"300 K": [-0.05, 0.02, 0.18, null], "600 K": [-0.15, -0.03, 0.17, null], "900 K": [-0.28, -0.09, 0.14, null]}, "conductivity_mass_in_electron_masses": {"300 K": [0.42, 0.43, 0.46, null], "600 K": [0.44, 0.44, 0.47, null], "900 K": [0.46, 0.46, 0.48, null]}, "seebeck_mass_in_electron_masses": {"300 K": [0.42, 0.42, 0.43, null], "600 K": [0.42, 0.42, 0.43, null], "900 K": [0.43, 0.43, 0.44, null]}, "highest_power_factor_over_relaxation_time_1e10_W_per_m_K2_s": {"300 K": 2.7, "600 K": 7.3, "900 K": 13}, "doping_at_that_power_factor_per_cm3": {"300 K": 2e+19, "600 K": 7e+19, "900 K": 1e+20}, "seebeck_coefficient_at_that_power_factor_microvolt_per_K": {"300 K": -130, "600 K": -135, "900 K": -135}, "gap_of_these_bands_eV": 4.29}, "ground_state": {"method": "r²SCAN", "program": "dft", "energy_above_hull_meV_per_atom": 18, "magnetic_order": "none"}, "notes_on_the_results": {"notes": ["The bands have a gap of 4.29 eV, against a gap of 4.41 eV without spin–orbit coupling.", "The sums count the calculated bands' states within 1.2 eV of the band edges, with BoltzTraP2's limit on the Fermi function's argument (fd._FD_XMAX) set to 60. For the second set, our script finds the mean squared velocity at each energy in bins of 0.005 meV, on up to eight randomly shifted k-meshes.", "BoltzTraP2 interpolated the bands from 207 k-points that symmetry leaves distinct, and misses further points near the edges by about 1 meV. The crystal's lattice planes lie up to 12.2 Å apart, so each k-point near a band edge was put on a line of 16 across the zone, at right angles to those planes. As a check, the sums were repeated with lines of half as many, and with a Fourier series that is smoother from one line to the next, each time with other random shifts. That changes the given tables of Seebeck coefficients and conductivities by 2% or less, with a coefficient's size taken as at least 86 μV/K and at most 500.", "A null Seebeck coefficient at one doping is where the Fermi level would lie over 0.5 eV beyond the gap, which wasn't calculated.", "The remaining notes are on the crystal's structure and ground state.", "The crystal lies 18 meV per atom above another structure of this formula, one built by analogy with a form of Ho₂Ge₂O₇, in space group Fd-3m."]}, "run_times": {"this_property": ["r²SCAN+SOC single point with band energies, 3 runs (44 atoms, 16 k-points): from 86 s (bands at 16 k-points) to 2.7 min (bands at 41 k-points) on 16 vCPUs (AMD EPYC), summing to 5.7 min.", "r²SCAN+SOC single point with band energies, 2 runs (44 atoms, 16 k-points): 7.0 min (bands at 82 k-points) and 13 min (bands at 83 k-points) on 16 vCPUs (Intel Xeon).", "BoltzTraP2, band interpolation and Boltzmann transport, 3 runs (44 atoms, 116 bands): from 90 s (111 irreducible k-points) to 2.1 min (207 irreducible k-points) on 4 vCPUs (Intel Xeon), summing to 5.5 min.", "Together these used 7.2 vCPU-hours."]}}